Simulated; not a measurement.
{"formula": "LaNi4Zn", "space_group": "Cmmm", "property": "relaxed structure and formation energy", "method": {"name": "r²SCAN", "program": "dft", "known_error": "On alloys and other crystals with few anions or none in our tests, it missed measured formation enthalpies by 0.05 eV per atom and volumes by 1.5% on average. Its competing phases and elements may have used any of our builds. Put on one zero, their energies agreed within 0.13 meV per atom in nine of ten, but about one magnetic run in fifty ended in another state."}, "notes": ["A learned potential took the relaxation's first steps, and DFT finished it. No distortion of lower symmetry was looked for, except any that an order of spins or orbitals brings, so the crystal may be unstable against one.", "The hull is built from a list of measured and predicted phases of these elements, in the same method. Most of those were relaxed by a learned potential and then loosely by DFT, which in a few left the potential's cell as it was.", "In our tests the cohesive energies of 22 transition metals missed by 0.4 eV per atom on average, and a compound carries its elements' errors in proportion.", "The states at the Fermi level are averaged over about 0.1 eV.", "A label such as Ni1 counts that element's sites, in the structure's order.", "The formation energy is relative to double hcp La, ferromagnetic fcc Ni and hcp Zn."], "values": {"formation_energy_eV_per_atom": -0.304, "energy_above_hull_meV_per_atom": 0, "cohesive_energy_eV_per_atom": 4.31, "band_gap_eV": 0.0, "states_at_fermi_level_per_eV_per_atom": 0.64, "unenhanced_sommerfeld_coefficient_mJ_per_K2_per_mol_of_atoms": 1.51, "density_g_per_cm3": 8.39, "volume_Å3_per_atom": 14.48, "magnetic_order": "none", "dimensions_of_bonding": 3, "is_polar": false, "nearest_neighbours_Å": {"Ni–Ni": 2.45, "Ni–Zn": 2.49, "La–Ni": 2.78}, "neighbours": {"La": "14 Ni (2 at 2.78, 4 at 2.94 and 8 at 3.20 Å), 4 Zn at 3.21 Å and 2 La at 4.02 Å", "Ni1": "6 Ni (4 at 2.45 and 2 at 2.51 Å), 2 Zn at 2.49 Å and 4 La at 3.20 Å [icosahedron]", "Ni2": "7 Ni (4 at 2.45, 2 at 2.81 and 1 at 3.05 Å), 2 Zn at 2.52 Å and 3 La (1 at 2.78 and 2 at 2.94 Å)", "Zn": "8 Ni (4 at 2.49 and 4 at 2.52 Å) and 4 La at 3.21 Å [icosahedron]"}, "lowest_mixture_of_other_formulas": [{"formula": "LaNi5", "space_group": "P6/mmm", "share_of_atoms": 0.5, "formation_energy_eV_per_atom": -0.235, "structure_is_from": "the Materials Project"}, {"formula": "LaNi3Zn2", "space_group": "P6/mmm", "share_of_atoms": 0.5, "formation_energy_eV_per_atom": -0.365, "structure_is_by_analogy": true}], "energy_above_that_mixture_meV_per_atom": -4}, "structure": {"cell": {"a": 5.021, "b": 8.618, "c": 4.017}, "sites": [["La", "2a", 0, 0, 0], ["Ni", "4f", 0.25, 0.25, 0.5], ["Ni", "4i", 0, 0.3231, 0], ["Zn", "2c", 0.5, 0, 0.5]], "relaxed_in": "r²SCAN", "before_relaxation": {"source": "a guess, made by putting other elements into another crystal's structure, and relaxing or resizing it with learned potentials", "space_group": "Cmmm", "cell": {"a": 5.017, "b": 8.62, "c": 4.017}, "sites": [["La", "2a", 0, 0, 0], ["Ni", "4f", 0.25, 0.25, 0.5], ["Ni", "4i", 0, 0.3241, 0], ["Zn", "2c", 0.5, 0, 0.5]]}}, "notes_on_the_results": {"notes": ["Another structure of this formula, one from the Materials Project in space group P-6m2, lies 18 meV per atom above the crystal.", "The relaxed crystal is itself among the listed phases, one built by analogy with a form of LaNi₄Al.", "No lower state came from starting with parallel or opposed spins."]}, "run_times": {"relaxation_and_ground_state": ["The learned potential PET-OMat, first guess at the structure, which DFT may not use (6 atoms): 10 s on 4 vCPUs (AMD EPYC).", "r²SCAN single point, 10 runs: from 7 s (6 atoms, 360 k-points, light settings) to 24 s (12 atoms, 180 k-points, spin-polarised, light settings) on 4 vCPUs (AMD EPYC), summing to 2.6 min.", "r²SCAN single point (12 atoms, 180 k-points, spin-polarised, light settings): 11 s on 16 vCPUs (AMD EPYC).", "r²SCAN relaxation (6 atoms, 420 k-points, 7 steps): 19 s on 4 vCPUs (AMD EPYC).", "r²SCAN single point with band energies (6 atoms, 504 k-points, bands at 393 k-points): 8 s on 16 vCPUs (AMD EPYC).", "Together these used 17 vCPU-minutes."]}}